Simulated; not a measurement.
{"film": "amorphous In–Ga–Zn oxide (In:Ga:Zn = 4:1:1)", "defect": "one H in an oxygen vacancy", "method": "Plane-wave PAW DFT in VASP 6.6.1, with the potentials In_d, Ga_d_GW, Zn, O and H, at 450 eV, in a periodic amorphous cell of about 72 metal atoms, made self-consistent at the one k-point (¼, ¼, ¼). Each run begins with a rough one in PBEsol, which in a charged cell gives a BRMIX warning, as it starts from neutral atoms. Every run is a single point at a structure that r²SCAN relaxed in our DFT code, in a cell that a learned potential had quenched. A defect's structure is a minimum from a search about one site. It needn't be the lowest there, nor its charge the stable one. The cell has one defect for about 100 O, and a uniform background cancels any charge. Its O are matched to the perfect film's by the least movement, which also names any vacant site, and a distance from the defect is from the nearest of that site and its H. r²SCAN and LAK are meta-GGAs, and HSE06 is a screened hybrid. A shift is a core electron's binding energy, as XPS sees it, less its element's mean in the perfect cell. An initial-state shift has no hole, and is that of the depth of r²SCAN's 1s level, for the metals too. A shift with the hole comes from the cost in total energy of taking an electron from one atom's O 1s, In 3d, Ga 2p or Zn 2p shell and out of the cell, while the valence electrons relax, without spin, and the atoms and the other core electrons are held. That cost less the 1s level's depth is set against its mean over eight O, or two atoms of that metal, drawn at random from the perfect cell, and the difference is added to the initial-state shift. A defect's cell is aligned with the perfect one on the levels of the half of the atoms that lie furthest from the defect. The atoms described are any hydroxyl's O, the nearest metal to any H on metal and, where electrons are trapped, the nearby metal or pair of metals whose spheres gain most s electrons in r²SCAN. Beside an H, those must also match the metals that hold the electrons in our DFT code. If that leaves no O or no metal, the most changed one is added, which is that within 4 Å whose 1s level the defect moves most, up or down. In, Ga and Zn count as bonded to O within 2.65, 2.35 and 2.5 Å, and to H within 2.45, 2.2 and 2.25, and H to O within 1.3.", "film's_making": "The film is modelled by 7 cubic, periodic and stoichiometric cells of 174 atoms, with no surface and no hydrogen of their own. A learned potential cooled each from a melt, at 10 K/ps from 1,900 to 700 K, at no pressure. 1 more of this film's cells was dropped for beginning to crystallise. r²SCAN relaxed the cells to zero pressure, though a cube keeps a shear stress of about 1 GPa, and aged them: it put a vacancy (neutral, and +2) or a proton at each O, or a hydride beside each metal atom, relaxed, undid that and relaxed again, and kept any form that was over 0.04 eV lower with no O–O or metal–metal bond. A wider search can still find lower ones. A sputtered or ALD film isn't made so, and its structure may differ.", "known_errors": "An initial-state shift can have the wrong sign beside a defect: in our first 450 or so defects, r²SCAN's hole added 0.4 to 1.0 eV at a hydroxyl, and took 0.3 to 1.0 eV from a metal with trapped electrons, 0.2 ± 0.1 from a hydride's metal and 0.1 ± 0.2 from an O beside a vacancy. Beside a charged defect that was alone, with no free carriers, the shifts would be roughly 0.2 eV higher for each positive charge and lower for each negative one, which can be 100% of them, and that isn't added. The few drawn atoms leave the zero of the shifts with a hole unsure by about 0.04 eV, or 8% of a shift of 0.5 eV. In five defects' cells, a cutoff of 600 eV or four k-points moved r²SCAN's shifts by at most 0.01 eV, or 2% of their mean size. Between gases, such shifts were within about 5% of those of PySCF with all electrons, though each metal had only two or three gases. No larger cell was tried, and no second code has repeated a film.", "lab_check": "Against hydroxyls' measured O 1s shifts in eight crystalline hydroxides and oxyhydroxides, r²SCAN's were 14% (0.16 eV) off on average, mostly too small, which passes our bar of 25%. LAK's and HSE06's were 12% off. In amorphous InGaZnO₄, ZnGa₂O₄ and ZnAl₂O₄, seven separations of O 1s from a metal's line, less the same in that metal's own oxide, were 92% (0.23 eV) off in r²SCAN, which misses that bar, though the sources themselves scatter by 0.1 to 0.3 eV. The shifts of metal–metal bonds in GaSe and InSe had the right sign and were 33% too small, but are too few for a test. No shift at a vacancy or a hydride was checked.", "series": "XPS shifts: single H atoms in oxygen vacancies in amorphous In–Ga–Zn oxide (In:Ga:Zn = 4:1:1)", "cell": {"name": "cell 7, site 106", "atoms_with_no_defect": "In48 Ga12 Zn12 O102", "side_Å": 13.24, "film's_density_g/cm³": 6.37}, "charge": "−1", "hydrogen_is": "H on metal", "metals_about_the_vacant_site_in_the_perfect_film": "In3", "atoms_within_4_Å_of_the_defect_or_described_below,_by_their_numbers_in_this_cell,_xyz_in_Å": "the vacant site: -0.20 -0.27 -1.14; H 173: 0.00 0.00 0.00; In 19: 1.19 0.02 -1.38; In 16: -1.75 0.42 0.24; O 122: 0.26 -0.79 2.31; In 18: 0.03 -2.05 -3.00; O 115: -1.08 2.34 0.67; O 72: -2.91 -0.38 -1.41; O 113: -2.10 -1.57 0.98; O 93: 2.84 -0.01 0.00; O 156: 1.37 2.12 -1.62; In 32: 2.17 -0.07 2.17; O 100: 1.43 1.85 2.11; In 43: -0.59 -2.65 2.01; O 135: -1.44 -3.39 -1.85; O 96: -1.58 -1.07 -4.20; Zn 62: -0.41 2.34 2.57; O 132: -0.93 2.28 -3.47; In 27: -3.04 -2.43 -0.65; Ga 51: 0.12 3.28 -2.33; O 79: 0.60 -3.68 0.53; O 74: -3.62 0.91 1.27", "about_this_form": ["A wider search in r²SCAN has since found a lower form at this site and charge.", "Its H is bonded as at charge +1, and metals nearby trap the two further electrons. Except in Ga-rich films with no In, such forms nearly always lie over their site's form at +1 in HSE06, even with the Fermi level at the conduction edge.", "The film doesn't go back once this defect is undone, so its changes include a lasting rearrangement."], "atoms": [{"line": "O 1s of atom 100", "is": "the most changed O within 4 Å", "neighbours_(and_how_many_O_each_metal_has)": "Zn at 1.96 Å (5 O), In at 2.04 Å (5 O), In at 2.06 Å (6 O)", "from_the_defect_Å": 3.15, "in_the_perfect_film": "In at 2.11 Å (6 O), Zn at 2.11 Å (5 O), In at 2.16 Å (5 O), In at 2.18 Å (6 O)", "moved_from_there_Å": 0.24, "initial-state_shift_in_r²SCAN_eV": -0.84, "of_which_the_change_from_the_perfect_film_eV": -0.78, "shift_with_the_hole_eV": {"r²SCAN": -0.77, "LAK": -0.8, "HSE06": -0.81}}, {"line": "In 3d of atom 16", "is": "the nearest metal to an H on metal", "neighbours": "O at 2.07, 2.15, 2.18 and 2.19 Å; H at 1.82 Å; nearest metal Zn at 2.88 Å", "from_the_defect_Å": 1.82, "in_the_perfect_film": "O at 2.09, 2.13, 2.17, 2.19, 2.21 and 2.26 Å; nearest metal Ga at 2.99 Å", "moved_from_there_Å": 0.54, "initial-state_shift_in_r²SCAN_eV": 0.07, "of_which_the_change_from_the_perfect_film_eV": 0.64, "shift_with_the_hole_eV": {"r²SCAN": -0.15, "LAK": -0.2, "HSE06": -0.17}}, {"line": "In 3d of atom 19", "is": "a metal with a share of the trapped electrons", "neighbours": "O at 2.12 and 2.16 Å; H at 1.82 Å; nearest metal In at 2.86 Å", "from_the_defect_Å": 1.44, "in_the_perfect_film": "O at 2.08, 2.09, 2.13, 2.16 and 2.22 Å; nearest metal In at 3.01 Å", "moved_from_there_Å": 1.72, "s_electrons_gained_in_r²SCAN": 0.22, "initial-state_shift_in_r²SCAN_eV": 0.75, "of_which_the_change_from_the_perfect_film_eV": 0.85, "shift_with_the_hole_eV": {"r²SCAN": 0.13, "LAK": 0.07, "HSE06": 0.15}}, {"line": "In 3d of atom 18", "is": "a metal with a share of the trapped electrons", "neighbours": "O at 2.19, 2.21, 2.24, 2.30 and 2.42 Å; nearest metal In at 2.86 Å", "from_the_defect_Å": 2.58, "in_the_perfect_film": "O at 2.12, 2.13, 2.22, 2.23, 2.28 and 2.41 Å; nearest metal In at 3.13 Å", "moved_from_there_Å": 0.49, "s_electrons_gained_in_r²SCAN": 0.1, "initial-state_shift_in_r²SCAN_eV": 0.27, "of_which_the_change_from_the_perfect_film_eV": 0.45, "shift_with_the_hole_eV": {"r²SCAN": -0.21, "LAK": -0.25, "HSE06": -0.25}}], "other_atoms_within_4_Å": {"columns": "the atom (and its neighbours), its distance from the defect in Å, its initial-state shift in r²SCAN, and the change in that from the perfect film, in eV", "rows": ["O 122 (In3) 2.45 -0.88 -0.31", "O 115 (InGaZn, was In2GaZn) 2.66 -0.62 -0.54", "O 72 (In4) 2.72 -0.34 0.04", "O 113 (In3Zn) 2.79 -0.40 0.07", "O 93 (In3Ga) 2.84 0.33 0.08", "O 156 (In2Ga) 2.90 0.53 0.18", "In 32 (6 O) 3.07 0.17 -0.30", "In 43 (6 O) 3.37 -0.47 -0.15", "O 135 (In4) 3.43 -0.02 0.23", "O 96 (In4, was In3) 3.45 -0.07 0.19", "Zn 62 (5 O) 3.50 -0.42 -0.30", "O 132 (In2Ga) 3.53 0.04 -0.12", "In 27 (6 O) 3.60 -0.53 -0.01", "Ga 51 (4 O) 3.76 0.03 -0.10", "O 79 (In3) 3.77 -0.23 0.17", "O 74 (In2Zn2) 3.95 -0.66 -0.09"]}, "initial-state_shifts_in_r²SCAN_of_the_cell's_101_O": {"mean_change_from_the_perfect_film_of_the_12_within_4_Å_eV": -0.07, "greatest_eV": {"here": 1.17, "at_the_same_sites_in_the_perfect_film": 0.93}, "number_over_+0.8_eV": {"here": 1, "at_the_same_sites_in_the_perfect_film": 1}}, "rough_addition_to_the_shifts_beside_the_defect_if_it_were_alone,_with_no_background_or_free_carriers,_as_a_point_charge_in_the_film's_calculated_static_permittivity_eV": -0.18, "mean_seconds_for_one_hole_on_16_vCPUs,_with_the_last_two_starting_from_r²SCAN's_orbitals": {"the start in PBEsol": 412, "r²SCAN": 784, "LAK": 920, "HSE06": 3528}, "run_times": ["r²SCAN ground state, with core levels and field gradients, in VASP, 2 runs (174 atoms): 529 to 936 s each on 16 vCPUs (AMD EPYC, Intel Xeon).", "single points with a core hole in r²SCAN, then LAK, then HSE06, in VASP, 4 runs (174 atoms): 4,082 to 8,632 s each on 16 vCPUs (AMD EPYC, Intel Xeon).", "LAK ground state, with core levels and field gradients, in VASP (174 atoms): 737 s on 16 vCPUs (Intel Xeon).", "HSE06 ground state, with core levels and field gradients, in VASP (174 atoms): 2,986 s on 16 vCPUs (AMD EPYC)."]}